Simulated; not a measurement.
{"formula": "HfNi2Si2", "space_group": "I4/mmm", "property": "vacancy", "of": {"defect": "Hf vacancy", "charge": 0}, "method": {"name": "r²SCAN supercell, relaxed in a fixed cell", "program": "dft", "known_error": "In 25 pure metals the vacancy's energy was 0.3 eV from the measured one on average and up to 1.1 eV off; no alloy or metallic compound was checked, and of magnetic compounds only two oxides, whose O vacancies were 0.3 and 0.9 eV too high."}, "notes": ["It is in a supercell of 60 atoms that repeats every 9.6 Å.", "In the compound the chemical potential of Hf is at most its element's, and wherever it is lower, the vacancy costs less by as much.", "The values leave out spin–orbit coupling."], "values": {"formation_energy_with_its_atom_put_in_its_element_eV": 3.99, "the_same_with_no_atom_moved_eV": 4.09, "element_as": "hcp Hf (space group P6_3/mmc)", "change_of_net_moment_muB": 0.0}, "structure": {"cell": {"a": 3.727, "c": 9.607}, "sites": [["Hf", "2a", 0, 0, 0], ["Ni", "4d", 0, 0.5, 0.25], ["Si", "4e", 0, 0, 0.3802]], "relaxed_in": "r²SCAN", "starting_structure": "a calculated one from the Materials Project"}, "ground_state": {"method": "r²SCAN", "program": "dft", "energy_above_hull_meV_per_atom": 0, "magnetic_order": "none"}, "notes_on_the_results": {"notes": ["Relaxing moves the nearest atoms: 8 Si by 0.04 Å inwards; 8 Ni by 0.04 Å outwards.", "A learned potential (PET-OMat) gave DFT its first guess, and found no other low minimum by pushing the atoms around this vacancy."]}, "run_times": {"this_property": ["The learned potential PET-OMat, relaxations of a supercell with a vacancy (59 atoms, 1 defect position): 44 s on 16 vCPUs (AMD EPYC).", "r²SCAN relaxation in a fixed cell, 2 runs (3×3×3 k-mesh, 4 steps): 25 s (59 atoms) and 38 s (60 atoms) on 16 vCPUs (AMD EPYC).", "r²SCAN single point, 5 runs: from 24 s (59 atoms, 3×3×3 k-mesh) to 88 s (59 atoms, 180 k-points) on 16 vCPUs (AMD EPYC), summing to 3.7 min.", "r²SCAN single point (5 atoms, 324 k-points): 7 s on 4 vCPUs (AMD EPYC).", "Together these used 88 vCPU-minutes.", "Its runs, timed or not, include those on the perfect crystal, but not any shared ones behind its element's energy."]}}